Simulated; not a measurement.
{"formula": "BaRh2Si9", "space_group": "C2/c", "property": "point defect", "of": {"defect": "interstitial H"}, "method": {"name": "HSE06 supercell at one k-point, with the atoms held where r²SCAN left them after a search in PBEsol, and corrected for its size", "program": "VASP 6.6.1, with our DFT code for the band gap and the permittivities, and pydefect 0.10.1 for the correction", "known_error": "Hydrogen's levels were 0.09 eV from measured ones on average in eight semiconductors."}, "notes": ["This method can miss carriers that trap themselves on low-spin Co in its oxides, so it may miss one on Rh here, and a shallow level may in truth be deep.", "Only its likeliest places were calculated, so a lower one may have been missed. Only the nearest neighbours are listed, so longer bonds may be left out.", "A shallow level's depth isn't the hybrid's own, since the model takes its mass and permittivity from the study in r²SCAN.", "The remaining notes are on the crystal's structure and ground state.", "In an intermetallic compound, boride, carbide or silicide of a transition metal, the gap in r²SCAN can be too wide as well as too narrow."], "caution": "Some of these results are doubtful; see the notes after them.", "structure": {"cell": {"a": 6.235, "b": 21.366, "c": 6.249, "beta": 90.36}, "sites": [["Ba", "4e", 0, 0.1869, 0.25], ["Rh", "4e", 0, 0.569, 0.25], ["Rh", "4e", 0, 0.9318, 0.25], ["Si", "4e", 0, 0.7504, 0.25], ["Si", "8f", 0.0006, 0.3402, 0.5248], ["Si", "8f", 0.1264, 0.0435, 0.1113], ["Si", "8f", 0.128, 0.4555, 0.3889], ["Si", "8f", 0.2267, 0.159, 0.7528]], "relaxed_in": "r²SCAN", "starting_structure": "a calculated one from the Materials Project"}, "values": {"host_band_gap_eV": 0.34, "stable_charges": [1, 0], "transition_levels": [{"charges": "+1/0", "above_valence_band_eV": 0.34, "below_conduction_band_eV": 0.0, "kind": "shallow donor"}]}, "ground_state": {"method": "r²SCAN", "program": "our DFT code", "energy_above_hull_meV_per_atom": 11, "magnetic_order": "none"}, "notes_on_the_results": {"notes": ["Charges from +1 to −1 were calculated, in a supercell of 96 atoms whose images lie 12.5 Å apart. There, at one mean-value k-point, away from Γ, VASP relaxed twelve defect structures with PBEsol, and then, with r²SCAN, the best at each charge that the defect held. A relaxation stops, often at its first step in the second functional, once it is predicted to gain under 4 meV more in the first or 8 meV in the second, and that gain is counted. One that runs out of steps may have up to 50 meV left. The size correction (after Kumagai and Oba) uses a static permittivity of 30 to 45 by axis, from our DFT code's perturbation theory with r²SCAN. That functional gives this crystal a direct gap of only 0.30 eV, so the permittivity is a rough one, from a coarse k-mesh that avoids the points of high symmetry.", "VASP then ran HSE06 on two of the defect's structures and on the perfect cell, with the atoms held. Those are the states that were stable in r²SCAN or might become so, and the hybrid hasn't tested any other charge. The valence-band top is the perfect cell's highest level, moved by r²SCAN's step from its k-point to the true top, and the gap of 0.3 eV is HSE06's by our DFT code.", "As the Fermi level rises through the gap, the defect's charge goes from +1 to 0. (+1/0) is shallow: no deeper state of its electron was found, and a hydrogen-like model with a calculated band mass of 0.64 free-electron masses binds it by under 0.01 eV. No negative state was found to be stable in the gap.", "Counting from the valence-band top, the study from r²SCAN's energies, in the same gap, has (+1/0) shallow, under 0.01 eV from the conduction-band bottom by a hydrogen-like model.", "At a charge of +1, it has 1 Si at 1.67 Å and 1 Rh at 1.70 Å.", "In HSE06 some of the charge is in a band at a charge of 0, so that state is left out.", "These further numbers aren't settled. A state at a charge of 0 isn't counted, since some of the charge is in a band. If it is counted, then by HSE06's own states, at +1 and 0, (+1/0) lies 0.11 eV inside the conduction band. The energy of so spread an electron depends on the cell. At its one k-point, the perfect crystal's lowest empty level lies 0.32 eV above the conduction-band bottom, and the electron gains up to 0.08 eV by exchange with itself."]}, "run_times": {"this_property": ["Our DFT code, r²SCAN single point (24 atoms, 24 k-points): 6 s on 4 vCPUs (AMD EPYC 9R45).", "Our DFT code, HSE06 single point with band energies, 3 runs (24 atoms, 36 k-points): from 2.4 min (bands at 5 k-points) to 3.9 min (bands at 10 k-points) on 32 vCPUs, summing to 8.8 min.", "Our DFT code, r²SCAN single point with band energies (24 atoms, 48 k-points, bands at 4 k-points): 24 s on 4 vCPUs (Intel Xeon Platinum 8375C).", "Our DFT code, r²SCAN DFPT permittivity and Born charges with their ground state (24 atoms, 36 k-points): 35 min on 4 vCPUs (Intel Xeon).", "Our DFT code, r²SCAN DFPT Γ-point phonons with their ground state (24 atoms, 36 k-points): 3.8 min on one H100 GPU.", "pydefect, finite-size charge corrections, 13 runs: 2 to 4 s each on 4 vCPUs, summing to 36 s.", "Its runs, timed or not, include those on the perfect crystal, and the semilocal search for the defect's structures."]}}